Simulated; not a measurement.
{"formula": "Si", "space_group": "C2/m", "property": "relaxed structure and formation energy", "method": {"name": "r²SCAN", "program": "dft", "known_error": "On elements in our tests, it missed measured volumes by 1.5% on average. Its competing phases and elements may have used one too. Put on one zero, their energies agreed within 0.13 meV per atom in nine of ten, but about one magnetic run in fifty ended in another state."}, "notes": ["A learned potential took the relaxation's first steps, and DFT finished it. No distortion of lower symmetry was looked for, except any that an order of spins or orbitals brings, so the crystal may be unstable against one.", "The hull is built from a list of measured and predicted phases of these elements, in the same method. Most of those were relaxed by a learned potential and then loosely by DFT, which in a few left the potential's cell as it was.", "A label such as Si1 counts that element's sites, in the structure's order.", "The formation energy is relative to diamond Si."], "caution": "Some of these results are doubtful; see the notes after them.", "structure": {"cell": {"a": 13.846, "b": 3.847, "c": 6.338, "beta": 96.8}, "sites": [["Si", "4i", 0.0556, 0, 0.3743], ["Si", "4i", 0.2128, 0, 0.5575], ["Si", "4i", 0.273, 0, 0.9146], ["Si", "4i", 0.441, 0, 0.8465]], "relaxed_in": "r²SCAN", "before_relaxation": {"source": "a calculated one from the Alexandria database", "space_group": "C2/m", "cell": {"a": 13.901, "b": 3.865, "c": 6.36, "beta": 96.84}, "sites": [["Si", "4i", 0.0557, 0, 0.3741], ["Si", "4i", 0.2129, 0, 0.5571], ["Si", "4i", 0.2729, 0, 0.9143], ["Si", "4i", 0.4408, 0, 0.8464]]}}, "values": {"formation_energy_eV_per_atom": 0.082, "energy_above_hull_meV_per_atom": 82, "cohesive_energy_eV_per_atom": 4.59, "band_gap_eV": 0.42, "gap_is_direct": false, "least_direct_gap_eV": 0.73, "density_g_per_cm3": 2.23, "volume_Å3_per_atom": 20.95, "magnetic_order": "none", "dimensions_of_bonding": 3, "is_polar": false, "nearest_neighbours_Å": {"Si–Si": 2.32}, "neighbours": {"Si1": "4 Si (2 at 2.34 and 2 at 2.38 Å) [tetrahedron, angles 102 to 117°]", "Si2": "4 Si (1 at 2.32 and 3 at 2.34 Å) [tetrahedron, angles 101 to 134°]", "Si3": "4 Si (1 at 2.32, 2 at 2.33 and 1 at 2.42 Å) [tetrahedron, angles 94 to 114°]", "Si4": "4 Si (2 at 2.38, 1 at 2.39 and 1 at 2.42 Å) [tetrahedron, angles 101 to 116°]"}}, "measured": ["Measured on Si (phase not stated): band gap 1.12 eV (near room temperature).", "Measured on Si (diamond structure, Fd-3m): band gap 1.12 eV.", "Measured on Si (Fd-3m): band gap 1.11 eV (298 K).", "Measured on Si (diamond structure, Fd-3m): cohesive energy 4.63 eV per atom.", "Measured on Si (Fd-3m): cohesive energy 4.63 eV per atom (experimental).", "Measured on Si (phase not stated): density 2.33 g/cm³ (77 K).", "Measured on Si (diamond cubic, Fd-3m): density 2.329 g/cm³ (298 K).", "Measured on Si (diamond structure, Fd-3m): density 2.35 g/cm³.", "Measured on Si (Fd-3m): smallest direct gap 3.4 eV (298 K, at Γ).", "Measured on Si (Fd-3m): smallest direct gap 3.35 eV (298 K, unstrained, E0' transition at zone centre).", "Measured on Si (phase not stated): smallest direct gap 3.4 eV (4.2 K, at the Γ point).", "Measured on Si (Fd-3m): volume 20.02 Å³/atom (300 K, diffraction).", "Measured on Si (Fd-3m): volume 20.02 Å³/atom (298 K, diffraction)."], "notes_on_the_results": {"notes": ["With a gap as narrow as this crystal's, r²SCAN can put the wrong valley lowest, as it does in Ge.", "Another structure of this formula, a measured one (COD 4104917) in space group Fd-3m, lies 82 meV per atom below the crystal. That structure has a formation energy of 0.000 eV per atom and 20.2 Å³ per atom, and is listed with 2 atoms in its primitive cell. On its own mesh of k-points, that structure's gap is 0.8 eV in r²SCAN (a full calculation, which looks between those k-points, may find it up to 1 eV narrower, or closed).", "No moments survive from a start with parallel spins.", "The band gap is indirect, from Γ to the zone-boundary point k = (1, 0, −0.5). The least direct gap lies at Γ. Here k is in the reciprocal axes of the conventional cell.", "In r²SCAN, a gap as narrow as this crystal's is often half the real one, or less."]}, "run_times": {"relaxation_and_ground_state": ["The learned potential PET-MAD, first guess at the structure, which DFT may not use (8 atoms): 10 s on 4 vCPUs (Intel Xeon).", "r²SCAN single point, 2 runs (8 atoms): 9 s (60 k-points, spin-polarised) and 9 s (240 k-points) on 4 vCPUs (AMD EPYC).", "r²SCAN relaxation (8 atoms, 135 k-points, 5 steps): 6 s on 16 vCPUs (AMD EPYC).", "r²SCAN single point with band energies (8 atoms, 162 k-points, bands at 226 k-points): 8 s on 16 vCPUs (AMD EPYC).", "r²SCAN single point with band energies (8 atoms, 162 k-points, bands at 22 k-points): 7 s on 4 vCPUs (AMD EPYC).", "Together these used 6.1 vCPU-minutes."]}}